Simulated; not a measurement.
{"formula": "MoSeS", "space_group": "P6_3mc", "property": "point defect", "of": {"defect": "S vacancy"}, "method": {"name": "r²SCAN+rVV10 supercell at one k-point, searched from several starting structures in PBEsol, corrected for its size, and set against HSE06's band edges", "program": "VASP 6.6.1, with our DFT code for the band edges and the permittivity, our DFT code for the search for higher spins, and pydefect 0.10.1 for the correction", "known_error": "Seven anion vacancies' levels were 0.6 eV from measured ones on average; formation energies were 0.5 eV off for Schottky and Frenkel pairs, nearly all in halides, and a like calculation of neutral oxygen vacancies was 0.8 eV off."}, "notes": ["Charges from +2 to −2 were calculated, in a supercell of 54 atoms whose images lie 9.7 Å apart. There, at one mean-value k-point, away from Γ, VASP relaxed nine defect structures with PBEsol, and then, with r²SCAN+rVV10, the best at each charge that the defect held. A relaxation stops, often at its first step in the second functional, once it is predicted to gain under 4 meV more in the first or 8 meV in the second, and that gain is counted. One that runs out of steps may have up to 50 meV left. The size correction (after Kumagai and Oba) uses a static permittivity of 6.4 to 15.8 by axis."], "caution": "Some of these results are doubtful; see the notes after them.", "structure": {"cell": {"a": 3.238, "c": 12.733}, "sites": [["Mo", "2b", "1/3", "2/3", 0], ["Se", "2b", "1/3", "2/3", 0.367], ["S", "2b", "1/3", "2/3", 0.6195]], "relaxed_in": "r²SCAN+rVV10", "starting_structure": "a calculated one from the Open Quantum Materials Database"}, "values": {"host_band_gap_eV": 1.36, "stable_charges": [0, -1], "transition_levels": [{"charges": "0/-1", "above_valence_band_eV": 1.0, "below_conduction_band_eV": 0.37}], "formation_energy_with_fermi_level_at_valence_band_top_eV": {"0": 1.88, "-1": 2.88, "-2": 4.41}, "formation_energy_with_fermi_level_in_mid_gap_eV": 1.88, "growth_for_these_energies": {"favours_the_defect": "most", "chemical_potentials_from_elements_at_0_K_eV": {"S": -1.49}, "in_equilibrium_with": ["the phases into which the crystal would decompose, in its place", "elemental Mo", "solid Mo₃Se₄S₂ from our own calculations"]}, "opposite_growth": {"chemical_potentials_from_elements_at_0_K_eV": {"S": -0.35}, "in_equilibrium_with": ["the phases into which the crystal would decompose, in its place", "elemental Se", "solid MoS₂ from the Materials Project"], "adds_to_formation_energy_eV": 1.13}, "unpaired_electrons": {"0": 0, "-1": 1}, "capture_of_a_carrier": {"charge_before": -1, "captures": "hole", "zero_phonon_line_eV": 1.0, "relaxation_energy_eV": 0.07, "mean_phonon_energy_meV": null, "huang_rhys_factor": null, "classical_barrier_to_nonradiative_capture_eV": null, "emission_peak_if_radiative_eV": 0.93, "emission_width_at_300_K_eV": 0.14}}, "ground_state": {"method": "r²SCAN+rVV10", "program": "our DFT code", "energy_above_hull_meV_per_atom": 6, "magnetic_order": "none"}, "notes_on_the_results": {"notes": ["Aligned by the mean electrostatic potential, HSE06's valence-band top lies 0.24 eV below r²SCAN+rVV10's, and its conduction-band bottom 0.19 eV above r²SCAN+rVV10's, whose gap is 0.93 eV with the supercell's settings. Unless it is said below, a deep level stays put while those edges move, so its depth changes by that edge's shift.", "At a charge of 0, its 3 nearest Mo (at first 2.41 Å away) move by under 0.05 Å on average. At a charge of −1, with one unpaired electron and 74% of the atoms' spin on two Mo, its 3 nearest Mo (at first 2.41 Å away) move by under 0.05 Å on average.", "These energies put the crystal 6 meV per atom above its competing phases of other formulas, which is within the functional's error, so it is taken as level with them, which narrows the chemical potentials' range or fixes them.", "Where a closed shell's last filled and first empty orbitals lay close in energy and were at least partly localised, our DFT code relaxed it in r²SCAN+rVV10 both without spin and as a triplet. For the charge of −2, where they lay 0.17 eV apart, the triplet was then relaxed in VASP too, and there it lies 0.05 eV lower than the closed shell, and so takes its place. So the spin at −2 is unsure in r²SCAN+rVV10. No state with opposed spins and no net moment was sought.", "At a charge of −1 the defect can capture a hole from the valence-band top, which frees 1.00 eV. The atoms then move, by 1.3 amu^½ Å in mass-weighted distance, and give 0.07 eV to phonons, so the emission peaks at 0.93 eV. They relax too little within the cell for the phonons' energy to be told from noise, but by a classical estimate the band is 0.14 eV wide at half its height at 300 K. As it came, that energy is 25 meV, for a Huang–Rhys factor of 2.8, which is only for information. The two states' parabolas cross 3.1 eV up, which is the classical barrier to capture without light. Any error in HSE06's gap passes into these energies. With so little relaxation the barrier can't be told from noise either. In our tests in GaN, this method's emission peaks were 0.15 to 0.9 eV too low.", "The remaining notes are on the crystal's structure and ground state.", "At its size, the gap in r²SCAN+rVV10 is typically 20 to 40% too narrow, by our tests, and can be under half the real one."]}, "run_times": {"this_property": ["Our DFT code, r²SCAN single point, 2 runs (6 atoms): 5 s (98 k-points) and 7 s (432 k-points) on 4 vCPUs (AMD EPYC).", "Our DFT code, r²SCAN single point with band energies, 4 runs (6 atoms): from 6 s (243 k-points, bands at 4 k-points) to 13 s (300 k-points, bands at 124 k-points) on 4 vCPUs (AMD EPYC), summing to 35 s.", "Our DFT code, HSE06 single point with band energies (6 atoms, 243 k-points, bands at 1 k-point): 30 s on 16 vCPUs (AMD EPYC).", "Our DFT code, HSE06 single point (6 atoms, 243 k-points): 23 s on 16 vCPUs (AMD EPYC).", "Our DFT code, r²SCAN DFPT Γ-point phonons, permittivity and Born charges with their ground state (6 atoms, 243 k-points, further k-points of its own for the field's response): 23 s on 16 vCPUs (AMD EPYC).", "pydefect, finite-size charge corrections, 12 runs: 2 to 3 s each on 4 vCPUs, summing to 26 s.", "Our DFT code, r²SCAN+rVV10 relaxation of a supercell's atoms, to compare its spins, 2 runs (53 atoms, 1 k-point): 74 s (2 steps) and 2.9 min (spin-polarised, 3 steps) on 4 vCPUs (Intel Xeon).", "Its runs, timed or not, include those on the perfect crystal, and any on an element, but not those behind its hull of competing phases."]}}